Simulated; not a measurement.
{"title": "K dissolved in CuAl₂", "series": ["Guests in CuAl₂, on the Al site", "Guests in CuAl₂, on the Cu site", "K in intermetallic compounds, on a host atom's site"], "method": "Plane-wave PAW DFT in our DFT code, in a neutral periodic cell of the ideal crystal, of fixed size, at 0 K, with no zero-point energy or spin–orbit coupling. The learned potential PET-MAD-S 1.6 proposed starting structures, and gives none of the values. r²SCAN relaxed them with quicker settings: a 2×2×2 k-mesh, a smearing of 0.2 eV, coarser grids, larger cores for a host's late metals, and plane waves that fade out around 390 eV. r²SCAN's energies are single points at those structures, on a 6×6×5 mesh (interpolated from a coarser one) with that cutoff at 450 eV and a search for lower electronic and magnetic states, and are extrapolated from a smearing of 0.1 eV to none. PBEsol, RPBE and optB86b-vdW gave single points on the coarse mesh, with spin only where r²SCAN has moments and with those structures stretched to each one's own lattice, and take r²SCAN's correction for the mesh.", "definitions": "A solution energy is that of putting one guest atom in the crystal, and is positive where that costs energy. The guest comes from body-centred cubic K. A removed host atom goes to a reservoir at either of two limits. Each is where the host meets that pure element (face-centred cubic Cu; face-centred cubic Al) or, if that comes first, where the other element's vacancies cost nothing. Each method has its own limits, which are named as in r²SCAN. These are outer bounds, which ignore antisites, the host's other compounds and any that the guest would form. A relaxation volume is by how much the defect would swell the crystal at a fixed shape (which the bulk modulus also assumes), from the cell's pressure. The strain energy is roughly what that swelling would take off the solution energy, and hasn't been taken off. A route's highest saddle includes the making of any vacancy, and so is its activation energy in equilibrium, along its easiest direction. Routes and sites that aren't listed aren't compared, and may be lower.", "known_errors": "These solution energies haven't been checked against measurements. In compounds, activation energies were on average 51% off the measured ones, and 9 of 10 were too high. That misses our mark for the values. In tests, a final mesh 1.6 times as dense moved 9 solution energies by 0.03 eV on average (0.9% of their size, and 0.06 eV at most). Cells of twice the size moved 15 solution energies by 0.05 eV on average (1.4% of their size, and 0.19 eV at most). VASP in our DFT code's place moved 9 solution energies by 0.01 eV on average (0.3% of their size, and 0.03 eV at most).", "host": {"name": "CuAl₂", "structure": "the θ phase", "space_group": "I4/mcm (140)", "r²SCAN lattice constants, Å": [6.001, 6.001, 4.801], "r²SCAN bulk modulus, GPa": 114, "supercell": "96 sites, at least 12 Å from their images", "formation energy, eV per atom": {"r²SCAN": -0.16, "PBEsol": -0.17, "RPBE": -0.15, "optB86b-vdW": -0.16}, "r²SCAN mean Bader charges, e": {"Cu": -2.1, "Al": 1.06}, "r²SCAN chemical potentials, in eV from the pure elements'": {"Cu-rich": {"Cu": 0.0, "Al": -0.24}, "Al-rich": {"Cu": -0.48, "Al": 0.0}}}, "sites": {"on the Cu site": {"solution energy, eV": {"against pure Cu": {"r²SCAN": 5.65, "PBEsol": 5.37, "RPBE": 5.09, "optB86b-vdW": 4.81}, "Cu-rich": {"r²SCAN": 5.65, "PBEsol": 5.37, "RPBE": 5.09, "optB86b-vdW": 4.81}, "Al-rich": {"r²SCAN": 5.16, "PBEsol": 4.84, "RPBE": 4.63, "optB86b-vdW": 4.32}}, "agreement": "r²SCAN, PBEsol, RPBE and optB86b-vdW put its value against pure Cu from 4.81 to 5.65 eV, a spread of 15% of r²SCAN's value.", "in r²SCAN": {"guest's nearest atoms' distances, Å": {"Cu": [2.61, 2.92, 3.17], "Al": [2.72, 2.77, 2.8, 2.86, 3.04, 3.35, 3.38]}, "guest's moment, μB": 0.0, "relaxation volume, Å³": 32.6, "those distances in the perfect crystal, Å": {"Cu": [2.4, 2.4], "Al": [2.56, 2.56, 2.56, 2.56, 2.56, 2.56, 2.56, 2.56]}, "guest's distance from the site, Å": 1.18, "largest move of a host atom, Å": 1.41, "strain energy of the fixed cell, eV": 0.27, "atoms around the guest (x y z from it, Å)": "Cu -1.21 0.67 -2.22; Al 2.41 -0.32 -1.23; Al -0.22 -1.86 2.04; Al 1.25 1.68 1.87; Al -2.18 -1.52 -1.07; Cu -0.95 0.52 2.71; Al -0.18 2.86 -1.03; Cu 2.05 -2.40 0.29; Al -2.95 -0.45 1.51; Al 2.98 -0.37 1.54; Al -0.08 -3.32 -0.87; Al -1.93 2.50 1.49"}}, "on the Al site": {"solution energy, eV": {"against pure Al": {"r²SCAN": 2.69, "PBEsol": 2.63, "RPBE": 2.64, "optB86b-vdW": 2.3}, "Cu-rich": {"r²SCAN": 2.45, "PBEsol": 2.37, "RPBE": 2.42, "optB86b-vdW": 2.06}, "Al-rich": {"r²SCAN": 2.69, "PBEsol": 2.63, "RPBE": 2.64, "optB86b-vdW": 2.3}}, "agreement": "r²SCAN, PBEsol, RPBE and optB86b-vdW put its value against pure Al from 2.30 to 2.69 eV, a spread of 14% of r²SCAN's value.", "in r²SCAN": {"guest's nearest atoms' distances, Å": {"Cu": [2.87, 2.87, 2.87, 2.87], "Al": [2.95, 3.03, 3.03, 3.03, 3.03, 3.13, 3.13, 3.19, 3.2, 3.59, 3.59]}, "guest's moment, μB": 0.0, "relaxation volume, Å³": 19.5, "those distances in the perfect crystal, Å": {"Cu": [2.56, 2.56, 2.56, 2.56], "Al": [2.7, 2.85, 2.85, 3.07, 3.07, 3.07, 3.07, 3.19, 3.19, 3.19, 3.19]}, "guest's distance from the site, Å": 0.49, "largest move of a host atom, Å": 0.73, "strain energy of the fixed cell, eV": 0.1, "atoms around the guest (x y z from it, Å)": "Cu -0.68 -2.50 1.23; Cu -0.68 -2.50 -1.23; Cu 2.50 0.68 1.23; Cu 2.50 0.68 -1.23; Al -2.08 2.08 0.00; Al -1.58 -0.37 -2.55; Al -1.58 -0.37 2.56; Al 0.37 1.58 -2.55; Al 0.37 1.58 2.55; Al -2.74 -1.53 0.00; Al 1.53 2.74 0.00; Al 1.46 -1.46 -2.44; Al 1.46 -1.46 2.44"}}}, "compared": {"Cu-rich": {"lowest of these sites": {"r²SCAN": "Al site", "PBEsol": "Al site", "RPBE": "Al site", "optB86b-vdW": "Al site"}, "each route's highest saddle over the guest on its lowest site, or in a pair with a vacancy where that lies lower, eV": {"by Al vacancies": {"r²SCAN": 1.8, "PBEsol": 1.83, "RPBE": 1.78, "optB86b-vdW": 1.74}}, "such a pair's depth under the lowest site, with its vacancy paid for and with no clusters, eV": {"on Al sites": {"r²SCAN": 0.31, "PBEsol": 0.22, "RPBE": 0.33, "optB86b-vdW": 0.24}}}, "Al-rich": {"lowest of these sites": {"r²SCAN": "Al site", "PBEsol": "Al site", "RPBE": "Al site", "optB86b-vdW": "Al site"}, "each route's highest saddle over the guest on its lowest site, or in a pair with a vacancy where that lies lower, eV": {"by Al vacancies": {"r²SCAN": 1.8, "PBEsol": 1.87, "RPBE": 1.78, "optB86b-vdW": 1.74}}, "such a pair's depth under the lowest site, with its vacancy paid for and with no clusters, eV": {"on Al sites": {"r²SCAN": 0.07, "PBEsol": -0.04, "RPBE": 0.1, "optB86b-vdW": 0.0}}}}, "run_times": ["r²SCAN relaxation of the perfect supercell, in our DFT code (96 atoms): 31 s on 16 vCPUs (AMD EPYC).", "r²SCAN single points at the full cutoff, on the fine mesh with a search for lower electronic states, and on the coarse mesh, in our DFT code (96 atoms): 420 s on 16 vCPUs (AMD EPYC).", "single points in PBEsol, RPBE, optB86b-vdW, in our DFT code (96 atoms): 53 s on 8 vCPUs (AMD EPYC).", "relaxations of a reference crystal or molecule in each functional, in our DFT code, 8 runs (1 to 6 atoms): 5 to 119 s each on 8 vCPUs (AMD EPYC).", "a search for single sites' forms with the learned potential PET-MAD-S 1.6, which only proposes structures, 2 runs (96 atoms): 92 to 218 s each on 4 vCPUs (AMD EPYC, Intel Xeon).", "r²SCAN relaxations of one site, in our DFT code, 2 runs (96 atoms): 51 to 151 s each on 8 vCPUs (Intel Xeon 6975P-C).", "r²SCAN single points at the full cutoff, on the fine mesh with a search for lower electronic states, and on the coarse mesh, in our DFT code, 2 runs (96 atoms): 28 to 32 s each on one H100.", "single points in PBEsol, RPBE, optB86b-vdW, in our DFT code, 2 runs (96 atoms): 9 to 16 s each on one H100."]}